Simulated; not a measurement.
{"formula": "Y2RhPt", "space_group": "Fm-3m", "property": "plasma frequency and Fermi velocity", "method": {"name": "r²SCAN", "program": "The DFT code and BoltzTraP2 26.3.1", "known_error": "In our tests on 28 metals, its plasma frequencies missed the measured ones by 13% in the median and were mostly too high, most of all in the magnets Fe and FeSn, at 1.7 and 2.6 times the measured."}, "notes": ["BoltzTraP2 interpolated the bands from 220 irreducible k-points. The sums over the Fermi surface are at 300 K, without spin–orbit coupling. The plasma frequency is Drude's, unscreened. All electrons are taken to have one mean free path λ, which isn't calculated. Correlations that make electrons heavier are left out."], "values": {"plasma_frequency_eV": 6.35, "rms_fermi_velocity_1e5_m_per_s": 8.52, "resistivity_times_mean_free_path_1e-16_ohm_m2": 10.5}, "structure": {"cell": {"a": 6.899}, "sites": [["Y", "8c", 0.25, 0.25, 0.25], ["Rh", "4a", 0, 0, 0], ["Pt", "4b", 0.5, 0.5, 0.5]], "relaxed_in": "r²SCAN", "starting_structure": "a calculated one from the Alexandria database"}, "ground_state": {"method": "r²SCAN", "program": "dft", "energy_above_hull_meV_per_atom": 43, "magnetic_order": "none"}, "notes_on_the_results": {"notes": ["On their own k-mesh, these sums have 0.44 states per eV and atom at the Fermi level.", "The remaining notes are on the crystal's structure and ground state.", "Another structure of this formula, one from Alexandria in space group Amm2, lies 17 meV per atom below the crystal."]}, "run_times": {"this_property": ["r²SCAN single point with band energies, 5 runs (4 atoms, 8×8×8 k-mesh): from 7 s (bands at 45 k-points) to 16 s (bands at 220 k-points) on 4 vCPUs (Intel Xeon), summing to 59 s.", "BoltzTraP2, band interpolation and Boltzmann transport, 3 runs (4 atoms, 3 bands): from 12 s (45 irreducible k-points) to 13 s (104 irreducible k-points) on 4 vCPUs (Intel Xeon), summing to 37 s.", "Together these used 6.4 vCPU-minutes."]}}